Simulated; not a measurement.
{"formula": "K2MnH9", "space_group": "P-62m", "property": "relaxed structure and formation energy", "method": {"name": "r²SCAN", "program": "dft", "known_error": "On compounds other than oxides and halides in our tests, it missed measured formation enthalpies by 0.06 eV per atom and volumes by 1.6% on average. Its competing phases and elements may have used any of our builds. Put on one zero, their energies agreed within 0.13 meV per atom in nine of ten, but about one magnetic run in fifty ended in another state."}, "notes": ["A learned potential took the relaxation's first steps, and DFT finished it. No distortion of lower symmetry was looked for, except any that an order of spins or orbitals brings, so the crystal may be unstable against one.", "The hull is built from a list of measured and predicted phases of these elements, in the same method. Most of those were relaxed by a learned potential and then loosely by DFT, which in a few left the potential's cell as it was.", "In our tests the cohesive energies of 22 transition metals missed by 0.4 eV per atom on average, and a compound carries its elements' errors in proportion.", "The formation energy leaves out zero-point energy, which matters with so much hydrogen.", "A label such as K1 counts that element's sites, in the structure's order.", "The formation energy is relative to bcc K, antiferromagnetic δ-Mn (lower in r²SCAN than its usual form) and H₂ molecules.", "Our list of phases has no other structure of this formula, so none was compared.", "The gap in r²SCAN is typically 20 to 30% too narrow, by our tests."], "values": {"formation_energy_eV_per_atom": -0.175, "energy_above_hull_meV_per_atom": 0, "cohesive_energy_eV_per_atom": 2.34, "band_gap_eV": 4.35, "gap_is_direct": true, "least_direct_gap_eV": 4.35, "density_g_per_cm3": 1.8, "volume_Å3_per_atom": 10.93, "magnetic_order": "none", "dimensions_of_bonding": 3, "is_polar": false, "nearest_neighbours_Å": {"Mn–H": 1.52, "K–H": 2.61}, "neighbours": {"K1": "14 H at 2.86 to 2.97 Å", "K2": "14 H at 2.61 to 3.02 Å", "Mn1 and Mn2": "9 H at 1.52 to 1.54 Å [MnH₉ tricapped trigonal prism]", "H1": "1 Mn at 1.52 Å and 2 K at 2.83 Å", "H2 and H4": "1 Mn at 1.54 Å and 3 K at 2.61 to 2.93 Å", "H3": "1 Mn at 1.52 Å and 4 K (1 at 2.96, 2 at 2.97 and 1 at 3.02 Å)"}, "shortest_distances_of_other_pairs_Å": {"K–Mn": 3.44}, "lowest_mixture_of_other_formulas": [{"formula": "K2MnH6", "space_group": "Fm-3m", "share_of_atoms": 0.75, "formation_energy_eV_per_atom": -0.215, "structure_is_from": "Alexandria"}, {"formula": "H2", "share_of_atoms": 0.25}], "energy_above_that_mixture_meV_per_atom": -13}, "structure": {"cell": {"a": 9.196, "c": 5.371}, "sites": [["K", "3f", 0.4089, 0, 0], ["K", "3g", 0.7385, 0, 0.5], ["Mn", "1a", 0, 0, 0], ["Mn", "2d", "1/3", "2/3", 0.5], ["H", "3f", 0.8348, 0, 0], ["H", "6i", 0.1203, 0, 0.1981], ["H", "6k", 0.1535, 0.5219, 0.5], ["H", "12l", 0.2307, 0.6922, 0.2952]], "relaxed_in": "r²SCAN", "before_relaxation": {"source": "a guess, made by putting other elements into another crystal's structure, and relaxing or resizing it with learned potentials", "space_group": "P-62m", "cell": {"a": 9.349, "c": 5.446}, "sites": [["K", "3f", 0.4034, 0, 0], ["K", "3g", 0.7406, 0, 0.5], ["Mn", "1a", 0, 0, 0], ["Mn", "2d", "1/3", "2/3", 0.5], ["H", "3f", 0.8365, 0, 0], ["H", "6i", 0.1216, 0, 0.1945], ["H", "6k", 0.155, 0.5239, 0.5], ["H", "12l", 0.2293, 0.6921, 0.3002]]}}, "notes_on_the_results": {"notes": ["The relaxed crystal is itself among the listed phases, one built by analogy with a form of K₂TcH₉.", "No moments survive from a start with parallel spins.", "The band gap is direct, at A. The conduction bands are as low at Γ, to within 0.01 eV."]}, "run_times": {"relaxation_and_ground_state": ["The learned potential PET-OMat, first guess at the structure, which DFT may not use (36 atoms): 8 s on 4 vCPUs (Intel Xeon).", "r²SCAN single point, 2 runs (36 atoms): 43 s (112 k-points) and 54 s (45 k-points, spin-polarised) on 4 vCPUs (Intel Xeon).", "r²SCAN relaxation (36 atoms, 45 k-points, 5 steps): 16 s on 16 vCPUs (Intel Xeon).", "r²SCAN single point with band energies (36 atoms, 45 k-points, bands at 46 k-points): 30 s on 16 vCPUs (Intel Xeon).", "r²SCAN single point with band energies (36 atoms, 45 k-points, bands at 6 k-points): 30 s on 4 vCPUs (Intel Xeon).", "Together these used 21 vCPU-minutes."]}}